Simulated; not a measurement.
{"material": "amorphous Ta₇₆Zr₁₃Hf₁₁ oxide", "family": "amorphous high-κ oxides", "design": {"base": "Ta", "second": "Zr", "second_percent": 13, "third": "Hf", "third_percent": 11, "fourth": null, "fourth_percent": 0, "nitrogen": 0}, "nominal_atomic_percent": {"Hf": 3.25, "O": 70.41, "Ta": 22.49, "Zr": 3.85}, "method": "One cell of this glass, which learned potentials quenched from the melt and DFT then relaxed. One cell's values scatter about the glass's. Springs kept the hot anions from pairing. So fast a quench leaves more disorder than a real glass has, and the composition may really crystallise or unmix. VASP then calculated the cells in r²SCAN+rVV10 at one k-point, without spin. A cell counts as relaxed if no force is over 0.15 eV/Å. A learned potential proposes how the ions follow a strain or a field, and directions in which it slides are pinned. That can leave one cell's modulus a fifth too high. The moduli are Voigt's averages, an upper bound. Neighbours are counted within 1.32 times the cation's usual distance to its three nearest anions, and their means are over the cations. The mean bond length averages each kind of bond's median. The formation energy is from the elements' crystals and molecules, whose runs had their own cutoff and k-meshes, with no correction. The electrons' responses are plain r²SCAN's. The spectrum is of independent electrons on a finer mesh, with the empty bands raised by HSE06's shift. Tauc's line is fitted where α is 30,000 to 200,000 per cm, and no gap is given where it ends well below the cells' lowest transitions. The index is at 633 nm, from ε∞ in a finite field, with that spectrum's dispersion.", "check_against_measurements": {"summary": "Against measurements on dense films and bulk glasses of oxides and oxynitrides, this method's mean error, and its root-mean-square error in a change, were: density 1% low and 5% (45 cases); Young's modulus 18% low and 21% (29 cases); index 1% high and 3% (34 cases); dielectric constant κ 3% low and 37% (76 cases); Tauc gap 13% low and 23% (31 cases, and 1 with no value). Over amorphous materials of all sorts, they were 1% high and 2% for 50 bond lengths, and 1% high and 13% for 53 coordination numbers. No formation energy or thermal conductivity was compared.", "properties": {"density": {"bar": "met", "least_change_taken_as_resolved": "12%"}, "Young's modulus": {"bar": "missed, with an error in a change of 21% (23% among films), against a bar of 11% and 64% for predicting no change", "least_change_taken_as_resolved": "26%"}, "refractive index": {"bar": "missed, with an error in a change of 4.1% among films, against a bar of 3.5% and 19% for predicting no change", "least_change_taken_as_resolved": "7%"}, "dielectric constant κ": {"bar": "missed, with an error in a change of 37% (45% among films), against a bar of 15% and 90% for predicting no change", "least_change_taken_as_resolved": "57%"}, "Tauc gap": {"bar": "missed, with an error in a change of 23%, against a bar of 9% and 39% for predicting no change", "least_change_taken_as_resolved": "26%"}, "mean bond length": {"bar": "missed, with an error in a change of 2.7% among films, against a bar of 2% and 22% for predicting no change", "least_change_taken_as_resolved": "4%"}, "mean coordination number": {"bar": "missed, with an error in a change of 13% (15% among films), against a bar of 10% and 69% for predicting no change", "least_change_taken_as_resolved": "17%"}}}, "atoms_in_the_cell": {"Hf": 3, "O": 69, "Ta": 22, "Zr": 4}, "density_g_per_cm3": 7.404, "youngs_modulus_gpa": 109.509, "mean_coordination": 5.862, "mean_bond_length_angstrom": 2.021, "formation_energy_ev_per_atom": -3.163, "static_dielectric_constant": 17.072, "refractive_index": 2.092, "tauc_gap_ev": 4.805, "bulk_modulus_gpa": 87.746, "shear_modulus_gpa": 42.38, "electronic_dielectric_constant": 4.208, "hse06_gap_between_levels_at_gamma_ev": 4.881, "failures": [], "structure_from_the_learned_potential": {"cubic_cell_side_angstrom": 11.138, "positions_angstrom": {"Hf": [[1.119, 1.275, 9.537], [9.261, 1.113, 10.833], [7.995, 9.062, 9.9]], "O": [[5.938, 1.633, 1.322], [1.694, 10.43, 5.685], [7.848, 4.159, 1.28], [2.107, 6.46, 7.766], [3.588, 1.243, 2.722], [10.165, 6.612, 6.568], [7.58, 2.588, 5.196], [9.266, 9.939, 6.792], [5.907, 4.379, 10.172], [11.091, 0.497, 10.904], [2.801, 1.609, 5.758], [3.07, 9.586, 3.666], [10.594, 5.474, 1.152], [1.736, 2.936, 8.55], [8.127, 4.966, 9.126], [9.813, 1.178, 5.649], [5.191, 0.373, 7.25], [0.115, 8.643, 4.604], [9.715, 8.167, 9.443], [6.15, 10.482, 10.429], [8.562, 11.035, 9.235], [8.611, 10.447, 0.549], [4.217, 8.497, 10.216], [7.852, 7.763, 6.432], [9.154, 10.738, 3.193], [6.283, 4.973, 7.162], [4.738, 0.259, 4.558], [3.22, 6.385, 3.746], [9.692, 3.485, 3.585], [9.141, 1.839, 1.702], [1.782, 8.692, 9.023], [7.019, 7.3, 9.469], [5.064, 4.053, 1.557], [0.272, 8.689, 7.09], [6.899, 1.005, 3.668], [6.73, 9.658, 8.221], [5.227, 4.653, 4.19], [5.322, 2.602, 6.126], [1.139, 7.706, 2.008], [3.486, 4.072, 7.113], [7.347, 1.982, 10.272], [8.91, 8.218, 4.057], [5.017, 1.821, 9.198], [1.203, 0.791, 3.221], [5.231, 7.382, 7.606], [11.126, 5.108, 8.706], [5.329, 8.129, 4.927], [7.569, 1.159, 7.35], [4.714, 7.787, 1.874], [2.266, 1.666, 0.132], [10.689, 5.974, 3.8], [6.394, 9.855, 2.49], [1.237, 6.714, 10.321], [3.466, 9.046, 7.216], [7.128, 8.432, 0.581], [4.331, 10.487, 1.249], [9.407, 3.763, 7.013], [9.812, 3.281, 10.813], [0.798, 4.364, 5.971], [2.763, 5.369, 1.253], [0.459, 3.121, 1.68], [2.607, 0.361, 8.452], [6.873, 10.268, 5.606], [10.063, 1.967, 8.82], [4.263, 6.012, 9.333], [0.186, 0.028, 8.049], [7.982, 5.199, 4.968], [9.585, 8.159, 1.629], [2.642, 3.451, 3.085]], "Ta": [[1.172, 6.22, 0.894], [5.34, 0.409, 2.569], [3.525, 7.634, 8.617], [6.465, 3.278, 0.389], [9.749, 8.349, 5.876], [2.681, 0.316, 4.451], [6.335, 8.712, 6.577], [6.511, 4.198, 5.485], [6.144, 5.807, 8.876], [1.764, 9.955, 7.505], [3.866, 4.756, 2.791], [5.297, 9.096, 0.488], [1.918, 1.991, 1.922], [6.318, 0.975, 5.666], [8.302, 9.478, 2.131], [10.662, 7.674, 3.144], [9.609, 3.974, 8.861], [4.06, 8.046, 3.602], [6.39, 0.553, 8.923], [9.764, 3.751, 1.606], [9.532, 0.564, 7.387], [1.768, 4.576, 7.493]], "Zr": [[8.913, 1.527, 3.804], [9.952, 4.807, 5.35], [3.791, 2.052, 7.541], [0.125, 7.32, 8.62]]}}, "structure_relaxed_by_dft": {"cubic_cell_side_angstrom": 11.031, "positions_angstrom": {"Hf": [[1.226, 1.273, 9.487], [9.218, 1.204, 10.878], [7.949, 8.992, 9.775]], "O": [[5.013, 1.967, 1.008], [1.451, 10.435, 5.817], [7.738, 4.115, 1.644], [2.13, 6.296, 7.725], [2.786, 0.69, 2.344], [10.044, 6.366, 7.046], [7.729, 2.277, 4.861], [9.313, 9.737, 6.74], [5.978, 4.341, 10.135], [0.271, 1.016, 0.317], [2.727, 1.588, 5.62], [2.576, 9.412, 3.787], [10.161, 5.813, 1.893], [1.839, 2.725, 8.294], [8.204, 5.018, 9.105], [10.164, 1.223, 5.879], [5.102, 0.106, 6.912], [10.581, 8.907, 4.404], [9.717, 8.175, 9.403], [6.086, 10.225, 10.038], [8.378, 0.044, 9.1], [8.567, 10.432, 0.386], [4.287, 8.176, 10.065], [7.924, 7.616, 5.927], [8.586, 10.862, 3.352], [6.459, 4.672, 7.113], [4.374, 0.245, 4.185], [3.112, 6.159, 3.933], [9.959, 3.562, 3.715], [9.436, 1.935, 1.852], [1.872, 8.429, 9.042], [6.989, 7.234, 9.376], [5.242, 4.523, 1.76], [0.434, 8.386, 7.034], [6.24, 1.399, 3.22], [6.861, 9.366, 7.845], [5.203, 4.483, 4.375], [5.411, 2.343, 5.945], [1.156, 7.302, 2.372], [3.596, 3.935, 6.936], [7.47, 2.092, 10.81], [8.344, 7.882, 3.006], [5.288, 1.783, 8.817], [0.67, 1.13, 3.441], [5.332, 7.174, 7.378], [0.226, 4.841, 8.705], [5.052, 8.071, 4.769], [7.58, 0.911, 6.969], [4.469, 7.928, 1.901], [2.44, 2.103, 10.993], [10.256, 6.529, 4.592], [6.161, 10.124, 2.062], [0.896, 6.433, 10.585], [3.443, 8.854, 7.094], [7.138, 8.402, 0.585], [4.084, 10.442, 0.746], [9.285, 3.576, 7.07], [9.743, 3.532, 10.878], [0.905, 4.3, 5.818], [2.894, 5.412, 1.409], [0.68, 3.792, 1.514], [2.693, 0.276, 8.434], [6.731, 10.036, 5.168], [10.134, 1.901, 8.994], [4.322, 5.751, 9.066], [0.203, 10.822, 8.365], [8.008, 4.989, 4.833], [10.09, 9.098, 1.729], [2.794, 3.118, 2.848]], "Ta": [[1.108, 5.784, 1.222], [4.809, 0.534, 2.219], [3.615, 7.415, 8.46], [6.274, 3.349, 0.597], [9.896, 8.008, 5.96], [2.276, 0.318, 4.352], [6.345, 8.476, 6.231], [6.631, 3.91, 5.408], [6.253, 5.672, 8.737], [1.817, 9.764, 7.54], [3.851, 4.621, 2.958], [5.238, 9.033, 0.417], [1.561, 1.994, 1.569], [6.251, 0.835, 5.08], [8.135, 9.528, 2.072], [10.32, 7.695, 2.924], [9.631, 3.915, 8.899], [3.661, 7.932, 3.572], [6.339, 0.292, 8.403], [9.569, 3.906, 1.783], [9.518, 0.402, 7.417], [1.879, 4.43, 7.35]], "Zr": [[9.61, 1.459, 3.93], [9.907, 4.742, 5.509], [3.838, 1.902, 7.33], [0.188, 7.097, 8.745]]}}, "run_times": ["melt and quench on the learned potential PET-MAD-S 1.6 (with VASP's single points, to correct its pressure), 6 runs (98 atoms): 4,990 to 9,103 s each on 4 vCPUs (AMD EPYC, Intel Xeon).", "r²SCAN+rVV10 relaxation in VASP, 6 runs (98 atoms): 226 to 2,186 s each on 16 vCPUs (AMD EPYC).", "r²SCAN response to a field in VASP, 4 runs (98 atoms): 1,248 to 2,704 s each on 16 vCPUs (AMD EPYC, Intel Xeon).", "r²SCAN+rVV10 force constants in VASP, 4 runs (98 atoms): 783 to 873 s each on 16 vCPUs (AMD EPYC).", "r²SCAN+rVV10 elastic constants in VASP, 6 runs (98 atoms): 539 to 1,638 s each on 16 vCPUs (AMD EPYC, Intel Xeon).", "HSE06 levels in VASP, 4 runs (98 atoms): 313 to 494 s each on 16 vCPUs (AMD EPYC, Intel Xeon).", "r²SCAN optical spectrum in VASP, 4 runs (98 atoms): 645 to 901 s each on 16 vCPUs (AMD EPYC, Intel Xeon)."]}